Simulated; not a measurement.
{"material": "amorphous Hf₈₂Zr₁₀La₈ oxynitride with 42% N", "nominal_atomic_percent": {"Hf": 31.3, "La": 3.05, "N": 25.97, "O": 35.86, "Zr": 3.82}, "how_its_cells_were_made": "The learned potential PET-MAD-S 1.6 cooled 6 melts of about 99 atoms (starting temperature 4500 K) at 98 to 99 K/ps, with its pressure corrected to DFT's, to 45% of their starting temperature, and then to 300 K in a few ps. VASP, in r²SCAN+rVV10 without spin, then relaxed each glass's atoms and volume at 0 K. Springs kept the hot anions from pairing. So fast a quench leaves more disorder than a real glass has, and the composition may really crystallise or unmix.", "cell": "Number 5 of 6. One cell's values scatter about the glass's.", "atoms_in_the_cell": {"Hf": 30, "La": 3, "N": 25, "O": 35, "Zr": 4}, "structure": {"method": "A learned potential's quench, last relaxed in r²SCAN+rVV10 by our DFT code.", "cubic_cell_side_angstrom": 10.905, "positions_angstrom": {"Hf": [[1.38, 4.97, 0.61], [9.74, 8.39, 7.95], [9.06, 9.88, 2.35], [1.25, 9.64, 1.23], [0.8, 9.29, 4.57], [4.25, 4.18, 1.8], [6.75, 1.61, 10.15], [1.18, 2.75, 6.2], [1.46, 1.51, 2.92], [6.04, 9.74, 1.58], [0.26, 5.76, 6.35], [9.07, 7.37, 4.59], [6.87, 6.48, 6.93], [3.83, 7.17, 0.58], [5.32, 6.8, 3.63], [8.53, 9.89, 10.15], [9.91, 0.64, 4.96], [1.73, 7.26, 9.03], [4.07, 1.27, 1.26], [3.92, 7.75, 6.53], [1.87, 6.47, 3.62], [3.87, 1.85, 7.59], [6.93, 2.27, 6.7], [3.69, 9.51, 3.76], [9.66, 7.33, 0.63], [10.6, 4.09, 3.47], [4.95, 9.64, 9.05], [7.44, 4.47, 4.49], [4.49, 1.7, 4.44], [2.02, 10.11, 7.46]], "La": [[6.99, 9.9, 5.74], [1.42, 2.01, 9.99], [9.13, 4.23, 9.03]], "N": [[3.5, 2.59, 2.81], [3.29, 8.56, 8.29], [0.13, 2.3, 4.5], [10.87, 10.83, 3.04], [3.23, 2.69, 5.69], [3.67, 6.38, 4.68], [3.12, 3.35, 0.13], [2.96, 3.76, 7.99], [4.84, 0.14, 2.84], [8.73, 7.91, 9.62], [5.31, 0.9, 6.38], [7.06, 6.45, 4.7], [0.24, 7.38, 5.02], [2.59, 9.15, 5.69], [3.0, 5.77, 1.97], [8.14, 1.15, 5.65], [8.43, 7.82, 6.51], [2.08, 0.6, 1.06], [2.84, 5.93, 10.09], [1.93, 8.59, 2.95], [8.37, 5.72, 0.48], [10.21, 9.49, 0.58], [4.78, 8.23, 2.25], [5.44, 5.46, 0.26], [1.41, 4.72, 4.94]], "O": [[8.59, 3.82, 2.9], [5.71, 2.64, 0.89], [1.7, 1.34, 7.6], [5.29, 2.54, 8.93], [7.22, 5.74, 8.74], [0.75, 3.22, 1.95], [0.26, 3.87, 10.23], [0.33, 10.64, 6.13], [9.35, 9.52, 4.58], [8.14, 2.94, 10.85], [5.97, 4.87, 2.88], [0.73, 9.05, 8.48], [10.76, 6.55, 8.17], [5.82, 8.36, 7.49], [5.11, 0.02, 0.03], [9.51, 5.28, 4.89], [9.37, 7.86, 2.61], [0.44, 6.67, 10.77], [7.78, 0.21, 0.8], [7.23, 9.79, 3.22], [7.58, 8.52, 0.83], [7.49, 4.35, 6.54], [5.13, 8.57, 4.92], [4.9, 5.86, 7.03], [6.02, 3.04, 4.81], [9.35, 10.27, 8.43], [3.5, 0.19, 8.73], [6.79, 10.63, 9.13], [7.85, 2.22, 8.5], [2.58, 0.36, 4.18], [10.74, 3.88, 7.18], [2.19, 6.37, 7.09], [5.3, 8.26, 10.45], [2.39, 8.52, 0.01], [0.32, 5.72, 2.37]], "Zr": [[4.12, 4.4, 9.55], [6.91, 6.84, 10.41], [7.33, 4.19, 1.24], [3.35, 4.77, 6.12]]}}, "density": {"method": "The volume that VASP's r²SCAN+rVV10 gave after the learned potential's quench.", "known_error": "It was 4% from the measured density (root mean square) in 45 oxide glasses and dense films.", "g_per_cm3": 9.02}, "thermal_conductivity": {"method": "Calculated by the harmonic theory of Allen and Feldman, in r²SCAN+rVV10 without spin, by our plane-wave PAW DFT code. That relaxed the cell's atoms again at its volume, to 0.003 eV/Å, and found its force constants by perturbation theory, at 500 eV and Γ. They were interpolated to 4×4×4 wavevectors, with the long-ranged forces of the Born charges. A mode's diffusivity sums its couplings to the others by the heat flux, and we gave that sum's delta function a Gaussian's standard deviation of 1.2 meV, which is four spacings of the lower half of the modes. The modes have Bose–Einstein statistics, and the structure is frozen at every temperature. Anharmonicity, the long free paths of sound waves, any electrons' heat and a film's interfaces are left out.", "known_error": "It usually reads low, and it failed its check on films. For about 55 bulk oxide glasses at room temperature, it gave a median 0.8 of the measured value, and 0.65 to 1.1 for eight in ten. About a quarter of those were measured as diffusivities, which we multiplied by our own heat capacities. For 19 oxide and nitride films the median was 0.8 too, but that range was 0.5 to 1.6, and it predicted the changes between one laboratory's films no better than assuming none. In–Zn and In–Ga–Zn oxides read 0.45 to 0.75, and no oxide of Hf or Zr could be checked. Other temperatures are nearly unchecked, and the cold values can be much lower still, as Si₃N₄'s was at 100 K.", "at_300_k_w_per_m_k": 0.763, "along_x_y_and_z_at_300_k_w_per_m_k": [0.766, 0.766, 0.757], "by_temperature_w_per_m_k": {"100 K": 0.388, "150 K": 0.524, "200 K": 0.629, "250 K": 0.707, "300 K": 0.763, "400 K": 0.833, "500 K": 0.873, "600 K": 0.896}}, "dielectric_response": {"method": "Perturbation theory in r²SCAN+rVV10 by our DFT code, on a shifted 2×2×2 mesh, with the ions' part from the harmonic modes at Γ. One soft mode can dominate that part in a cell.", "known_error": "These weren't themselves checked against measurements. In 356 oxide cells both constants were a median 2% above those of a method in VASP, whose static constant erred by about 25% against measured oxides. That one was 1.6 to 1.8 times too high for five of nine films with much La or Zr, and only 0.4 to 0.6 of the four highest measured constants, those of Nb₂O₅, SrTa₂O₆, LaLuO₃ and a bismuth borate.", "electronic_dielectric_constant": 5.62, "static_dielectric_constant": 23.6, "mean_born_charges_e": {"Hf": 4.78, "La": 4.42, "N": -3.33, "O": -2.66, "Zr": 4.93}}, "run_times": ["r²SCAN+rVV10 relaxation, perturbation theory with a field and Allen–Feldman sums in our DFT code (97 atoms): 860 s on 16 vCPUs (AMD EPYC)."]}